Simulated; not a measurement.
{"formula": "(O2)ZrF5", "space_group": "Cmmm", "property": "relaxed structure and formation energy", "method": {"name": "r²SCAN+rVV10", "program": "dft", "known_error": "On layered crystals in our tests, it missed measured formation enthalpies by 0.08 eV per atom and volumes by 1.9% on average; but in 131 F-rich crystals, r²SCAN+rVV10, mostly without a U, made every volume smaller than the measured one, by 6% on average. Its competing phases and elements may have used one too. Put on one zero, their energies agreed within 0.13 meV per atom in nine of ten, but about one magnetic run in fifty ended in another state."}, "notes": ["A learned potential took the relaxation's first steps, and DFT finished it. No distortion of lower symmetry was looked for, except any that an order of spins or orbitals brings, so the crystal may be unstable against one.", "The hull is built from a list of measured and predicted phases of these elements, in the same method. Most of those were relaxed by a learned potential and then loosely by DFT, which in a few left the potential's cell as it was.", "In our tests the cohesive energies of 22 transition metals missed by 0.4 eV per atom on average, and a compound carries its elements' errors in proportion.", "A label such as O1 counts that element's sites, in the structure's order.", "Our list of phases has no other structure of this formula, so none was compared.", "Where the moments lie on non-metals, the gap in r²SCAN+rVV10 can be far narrower than a hybrid functional's.", "r²SCAN+rVV10 can choose the wrong magnetic order, or give one to a crystal that really has none."], "caution": "Some of these results are doubtful; see the notes after them.", "values": {"formation_energy_eV_per_atom": -2.527, "energy_above_hull_meV_per_atom": 67, "cohesive_energy_eV_per_atom": 4.54, "band_gap_eV": 0.13, "gap_is_direct": false, "least_direct_gap_eV": 0.25, "density_g_per_cm3": 3.26, "volume_Å3_per_atom": 13.88, "magnetic_order": "ferromagnetic", "kind_of_order_is_decided_in_this_method": false, "net_moment_μB_per_formula_unit": 1.0, "dimensions_of_bonding": 2, "is_polar": false, "nearest_neighbours_Å": {"O–O": 1.14, "Zr–F": 2.06}, "neighbours": {"Zr": "8 F at 2.06 to 2.14 Å [ZrF₈ triangular dodecahedron]", "O1": "1 O at 1.14 Å", "O2": "1 O at 1.15 Å", "F1": "2 Zr at 2.14 Å (114° apart)", "F2": "1 Zr at 2.06 Å", "F3": "2 Zr at 2.11 and 2.12 Å (113° apart)"}, "shortest_distances_of_other_pairs_Å": {"Zr–Zr": 3.52}, "lowest_mixture_of_other_formulas": [{"formula": "ZrF4", "space_group": "P2_1/c", "share_of_atoms": 0.625, "formation_energy_eV_per_atom": -4.088, "structure_is_from": "the Materials Project"}, {"formula": "OF", "space_group": "C2", "share_of_atoms": 0.25, "formation_energy_eV_per_atom": -0.121, "structure_is_from": "Alexandria"}, {"formula": "O2", "space_group": "C2/m", "share_of_atoms": 0.125, "formation_energy_eV_per_atom": -0.068, "structure_is_from": "the Materials Project"}], "energy_above_that_mixture_meV_per_atom": 67}, "structure": {"cell": {"a": 6.711, "b": 9.348, "c": 7.079}, "sites": [["Zr", "4i", 0, 0.3074, 0], ["O", "4j", 0, 0.4388, 0.5], ["O", "4k", 0, 0, 0.419], ["F", "4l", 0, 0.5, 0.164], ["F", "8n", 0, 0.2462, 0.2788], ["F", "8p", 0.1981, 0.1312, 0]], "relaxed_in": "r²SCAN+rVV10", "before_relaxation": {"source": "a calculated one from the Alexandria database", "space_group": "Cmmm", "cell": {"a": 6.902, "b": 9.484, "c": 7.318}, "sites": [["Zr", "4i", 0, 0.3081, 0], ["O", "4j", 0, 0.4376, 0.5], ["O", "4k", 0, 0, 0.419], ["F", "4l", 0, 0.5, 0.1601], ["F", "8n", 0, 0.2481, 0.2728], ["F", "8p", 0.1993, 0.1323, 0]]}}, "notes_on_the_results": {"notes": ["Another state ties with parallel spins, which are shown by convention.", "The lowest orders that were compared lie within 1 meV per magnetic atom of each other, so in this method the crystal would order only below about 10 K, if at all, unless other pairs of spins couple more strongly.", "Through its 8 F, Zr shares edges with 3 Zr. That count leaves out O.", "The strongest bonds, judged by their lengths, form layers and separate O₂ groups, and the shortest contact between those is O–F at 2.39 Å.", "The formation energy is relative to ω-Zr (lower in r²SCAN+rVV10 than its usual form), O₂ molecules and F₂ molecules.", "The magnetic order is undecided, since the lowest states are too close to rank with confidence.", "The gap depends on the order: in r²SCAN+rVV10 and on the same k-points, another state, with opposed spins and no net moment, has a gap that is 0.08 eV wider.", "The band gap is indirect, from Γ to the zone-boundary point k = (0, 1, 0.5). Both edges of the gap belong to the majority spin. The least direct gap within one spin lies at Γ. Here k is in the reciprocal axes of the conventional cell."]}, "run_times": {"relaxation_and_ground_state": ["The learned potential PET-MAD, first guess at the structure, which DFT may not use (16 atoms): 15 s on 4 vCPUs (AMD EPYC).", "r²SCAN+rVV10 single point, 3 runs (16 atoms): from 11 s (48 k-points, spin-polarised) to 16 s (84 k-points, spin-polarised, light settings) on 4 vCPUs (AMD EPYC), summing to 39 s.", "r²SCAN+rVV10 single point, 11 runs (spin-polarised): from 6 s (16 atoms, 96 k-points, light settings) to 15 s (16 atoms, 256 k-points) on 16 vCPUs (AMD EPYC), summing to 1.7 min.", "r²SCAN+rVV10 relaxation, 5 runs (spin-polarised): from 12 s (16 atoms, 192 k-points, 2 steps) to 30 s (32 atoms, 96 k-points, 2 steps) on 16 vCPUs (AMD EPYC), summing to 92 s.", "r²SCAN+rVV10 single point with band energies, 2 runs (16 atoms, 192 k-points, spin-polarised): 13 s (bands at 23 k-points) and 20 s (bands at 112 k-points) on 16 vCPUs (AMD EPYC).", "Together these used 64 vCPU-minutes."]}}